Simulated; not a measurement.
{"formula": "Fe2Pt9Au", "space_group": "P4/mmm", "property": "Bader charges", "method": {"name": "r²SCAN, with Bader's analysis of the density", "program": "our DFT code", "known_error": "In our tests on over 100 crystals, our DFT code's and VASP's mean charges of an element differed by 0.01 e in the median, and by about 0.3 e at most, in perchlorates, where our DFT code's match a calculation with all the electrons."}, "notes": ["Sites are numbered by element in the order of the structure's list, and are given only where an element's atoms differ by 0.05 e or more.", "A Bader charge is not an oxidation state: in a salt it's usually smaller, and in an alloy it also counts how the atoms share the space.", "Our own script averages the atoms' charges, and gives any maximum of the density on a bond between two like atoms of a non-metal or metalloid to those atoms.", "Electrons between the atoms, as in an electride, count as an atom's unless the density has a maximum there.", "The values leave out spin–orbit coupling.", "The remaining notes are on the crystal's structure and ground state.", "r²SCAN puts the magnetic metals Cr, Fe and Co too low in energy beside many of their compounds, so one that has been made can seem unstable, most of all where that element is among its competing phases.", "r²SCAN can give a metal moments that are too large, or that the real one lacks, and can choose the wrong order."], "values": {"mean_charges_e": {"Fe": 1.06, "Pt": -0.24, "Au": 0.03}, "charges_of_unlike_sites_e": {"Pt1": -0.08, "Pt2": -0.33, "Pt3": -0.29, "Pt4": -0.21}, "mean_basin_volumes_Å3": {"Fe": 9.4, "Pt": 16.2, "Au": 15.8}}, "structure": {"cell": {"a": 3.915, "c": 11.789}, "sites": [["Fe", "2g", 0, 0, 0.3319], ["Pt", "1c", 0.5, 0.5, 0], ["Pt", "2e", 0, 0.5, 0.5], ["Pt", "2h", 0.5, 0.5, 0.3384], ["Pt", "4i", 0, 0.5, 0.1771], ["Au", "1a", 0, 0, 0]], "relaxed_in": "r²SCAN", "starting_structure": "a calculated one from the Alexandria database"}, "ground_state": {"method": "r²SCAN", "program": "our DFT code", "energy_above_hull_meV_per_atom": 23, "magnetic_order": "ferromagnetic"}, "run_times": {"this_property": ["Our DFT code, r²SCAN single point with Bader charges (12 atoms, 648 k-points, spin-polarised): 40 s on 16 vCPUs (AMD EPYC)."]}}